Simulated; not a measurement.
{"material": "Cd on 6H-SiC(0001)", "family": "contacts to silicon carbide", "design": {"semiconductor": "6H-SiC", "face": "(0001)", "contact": "Cd"}, "name": "Cd on 6H-SiC(0001)", "semiconductor": "6H-SiC", "semiconductor_face": "(0001)", "contact": "Cd", "contact_structure": "hcp", "contact_space_group": "P6_3/mmc", "spin": "none, so any magnetic order is left out", "terminating_element": null, "segregated_element": null, "method": "Periodic cells of alternating semiconductor and contact, each with two interfaces and its own orientation of the contact, which takes the strain. The learned potential PET-MAD chose each cell's endings and arrangement. Our DFT code then relaxed all but the semiconductor's middle in r²SCAN (PAW, 480 eV). A barrier joins r²SCAN's Fermi level to the bulk's HSE06 band edges through the electrostatic potential in that middle, with spin–orbit coupling in the valence edge. It is the named face's, and the interface energy is the mean of that face's and the opposite one's. The interface energy is against the bulk semiconductor and the strained contact, whose strain energy is the learned potential's, at the chemical potentials given, which are in the middle of any range that is left free, and against the pure element for any added atoms. That with no reservoir has each cell at the potentials that favour it least, of those that the two crystals allow. A relaxation has settled once its forces are under 0.12 eV/Å and the next step promises under 0.03 eV, or once they are under 0.35 eV/Å and two steps have gained under 0.03 eV.", "check_against_measurements": {"summary": "This method failed its comparison with measurements on such contacts. Against 8 published barriers of cleanly laid or reacted contacts on bare 6H-SiC, it was 0.39 eV off (root mean square), and 0.18 eV too high on average. Seven more, on oxygen-covered 3C-SiC, were 0.71 eV too low. Over all 15, the difference between two contacts was 0.51 eV off, which is worse than the 0.41 eV of predicting none, and had the right sign in only 12 of 23 pairs that differ by 0.2 eV or more. Most compounds, and interface energies, are unchecked. The calculated gaps are 0.11 to 0.14 eV under the measured ones in Hara's thesis (Kyoto University). So these values are this method's, and aren't known to be a real contact's.", "properties": {}}, "notes": ["on this polar face the barrier is rough, as the potential's slope in the semiconductor's middle is followed in a straight line to the face", "every interface is clean and at 0 K; the search lets the outer 3 to 4 Å of each crystal mix, which for a reactive metal can take up most or all of the contact, as that may be only 11 Å thick", "the search is short and can miss the lowest arrangement, and the barriers have no image lowering or band bending", "the k-mesh is shifted to leave out the zone's centre, so states at a band's very edge aren't sampled; a negative barrier means that the Fermi level lies in the band, and its size is rough", "VASP supplied the band edges' small steps from the k-mesh to the true extrema, and the spin–orbit shift", "the search could add or remove outer atoms, so the element that meets the contact needn't be the one that usually ends this face"], "electron_barrier_eV": 1.08, "hole_barrier_eV": 1.83, "hse06_band_gap_eV": 2.91, "interface_energy_J_per_m2": 1.65, "interface_energy_with_no_reservoir_J_per_m2": 1.65, "values_are": "means over the cells", "cells_without_a_result": 0, "barrier_standard_error_eV": 0.19, "barrier_standard_error_is": "from the 0.27 eV by which such a contact's cells usually scatter", "chemical_potentials_against_the_elements_eV": {"Si": -0.36, "C": -0.36, "Cd": 0.0}, "cells": [{"contact_face": "(0001)", "contact_strains_percent": [3.8, 3.8], "area_angstrom2": 24.6, "formula": "C27Cd18Si27", "electron_barrier_eV": 1.15, "hole_barrier_eV": 1.76, "interface_energy_J_per_m2": 1.54, "rough_electron_barrier_at_the_opposite_face_eV": 2.46, "k_mesh": [6, 6, 1], "largest_force_eV_per_angstrom": 0.073, "relaxation_settled": true, "thickest_mixed_layer_angstrom": 0.0, "contact_atoms": 18, "contact_atoms_over_3.6_angstrom_from_the_semiconductors": 12, "structure_from_the_learned_potential": {"lattice_angstrom": [[0.0, 5.329, 0.0], [-4.615, -2.664, 0.0], [1.565, -0.886, 38.12]], "species": ["Cd", "Cd", "Cd", "Cd", "Cd", "Cd", "C", "C", "C", "Si", "Si", "Si", "C", "C", "C", "Si", "Si", "Si", "C", "C", "C", "Si", "Si", "Si", "C", "C", "C", "Si", "Si", "Si", "C", "C", "C", "Si", "Si", "Si", "C", "C", "C", "Si", "Si", "Si", "C", "C", "C", "Si", "Si", "Si", "C", "C", "C", "Si", "Si", "Si", "C", "C", "C", "Si", "Si", "Si", "Cd", "Cd", "Cd", "Cd", "Cd", "Cd", "Cd", "Cd", "Cd", "Cd", "Cd", "Cd"], "cartesian_positions_angstrom": [[-3.093, -0.018, -15.015], [-1.555, 2.646, -15.015], [-0.016, -0.018, -15.015], [-1.549, 0.882, -12.58], [-3.087, 3.547, -12.58], [-4.625, 0.882, -12.58], [-1.54, 0.887, -10.345], [-3.078, -1.778, -10.345], [-0.002, 3.551, -10.344], [-3.079, 1.775, -9.796], [-1.54, -0.89, -9.796], [-0.002, 1.775, -9.796], [-3.078, 1.776, -7.866], [-1.54, -0.889, -7.866], [-0.001, 1.776, -7.866], [-1.54, 2.664, -7.251], [-3.078, -0.001, -7.251], [-0.001, -0.001, -7.251], [-3.078, -0.001, -5.342], [-0.001, -0.0, -5.342], [-1.54, 2.664, -5.342], [-0.001, 1.776, -4.73], [-1.539, 4.441, -4.73], [-3.078, 1.776, -4.73], [0.0, 1.776, -2.831], [-1.538, 4.441, -2.831], [-3.077, 1.776, -2.831], [-1.538, 0.888, -2.204], [-3.077, -1.776, -2.204], [0.0, 3.553, -2.204], [-1.538, 0.888, -0.317], [-3.077, -1.776, -0.317], [0.0, 3.553, -0.317], [-3.077, 0.0, 0.314], [0.0, 0.0, 0.314], [-1.538, 2.664, 0.314], [-3.077, 0.0, 2.206], [0.0, 0.0, 2.206], [-1.538, 2.664, 2.206], [-1.538, 0.888, 2.831], [-3.077, -1.776, 2.831], [0.0, 3.553, 2.831], [-1.539, 0.889, 4.722], [-3.077, -1.775, 4.722], [-0.0, 3.554, 4.722], [-0.001, 1.777, 5.347], [-1.539, 4.442, 5.347], [-3.077, 1.777, 5.348], [-1.538, 4.442, 7.24], [-3.076, 1.777, 7.24], [-4.615, -0.887, 7.239], [-3.077, 0.001, 7.868], [-1.538, 2.666, 7.868], [-4.615, 2.666, 7.868], [-1.54, 2.666, 9.765], [-3.078, 0.002, 9.765], [-4.616, 2.666, 9.765], [-3.077, 1.779, 10.406], [-4.616, -0.886, 10.406], [-1.539, 4.443, 10.406], [-3.071, 1.749, 13.035], [-4.609, -0.915, 13.035], [-1.532, 4.414, 13.035], [-1.526, 2.645, 15.505], [-3.064, -0.02, 15.505], [-4.602, 2.645, 15.505], [-4.599, -0.905, 18.033], [-1.523, 4.424, 18.033], [-3.061, 1.76, 18.033], [-3.066, -0.017, 20.578], [-4.604, 2.647, 20.578], [-1.527, 2.647, 20.578]]}, "structure_relaxed_in_r2scan": {"lattice_angstrom": [[0.0, 5.329, 0.0], [-4.615, -2.664, 0.0], [1.548, -0.888, 38.008]], "species": ["Cd", "Cd", "Cd", "Cd", "Cd", "Cd", "C", "C", "C", "Si", "Si", "Si", "C", "C", "C", "Si", "Si", "Si", "C", "C", "C", "Si", "Si", "Si", "C", "C", "C", "Si", "Si", "Si", "C", "C", "C", "Si", "Si", "Si", "C", "C", "C", "Si", "Si", "Si", "C", "C", "C", "Si", "Si", "Si", "C", "C", "C", "Si", "Si", "Si", "C", "C", "C", "Si", "Si", "Si", "Cd", "Cd", "Cd", "Cd", "Cd", "Cd", "Cd", "Cd", "Cd", "Cd", "Cd", "Cd"], "cartesian_positions_angstrom": [[-3.082, -0.013, -14.997], [-1.543, 2.651, -14.997], [-0.005, -0.013, -14.997], [-1.544, 0.881, -12.558], [-3.082, 3.545, -12.558], [-4.621, 0.881, -12.558], [-1.542, 0.886, -10.331], [-3.081, -1.779, -10.331], [-0.004, 3.55, -10.331], [-3.081, 1.774, -9.779], [-1.543, -0.89, -9.779], [-0.004, 1.774, -9.779], [-3.081, 1.776, -7.868], [-1.543, -0.889, -7.868], [-0.004, 1.776, -7.868], [-1.542, 2.664, -7.246], [-3.081, -0.0, -7.246], [-0.005, -0.0, -7.246], [-3.079, -0.0, -5.344], [-0.002, -0.0, -5.344], [-1.54, 2.664, -5.344], [-0.002, 1.776, -4.724], [-1.54, 4.441, -4.724], [-3.078, 1.776, -4.724], [0.0, 1.776, -2.831], [-1.538, 4.441, -2.831], [-3.077, 1.776, -2.831], [-1.538, 0.888, -2.204], [-3.077, -1.776, -2.204], [0.0, 3.553, -2.204], [-1.538, 0.888, -0.317], [-3.077, -1.776, -0.317], [0.0, 3.553, -0.317], [-3.077, 0.0, 0.314], [0.0, 0.0, 0.314], [-1.538, 2.664, 0.314], [-3.077, 0.0, 2.206], [0.0, 0.0, 2.206], [-1.538, 2.664, 2.206], [-1.538, 0.888, 2.831], [-3.077, -1.776, 2.831], [0.0, 3.553, 2.831], [-1.538, 0.888, 4.728], [-3.077, -1.776, 4.728], [-0.001, 3.552, 4.728], [-0.0, 1.776, 5.349], [-1.539, 4.441, 5.348], [-3.077, 1.776, 5.348], [-1.538, 4.44, 7.248], [-3.077, 1.776, 7.248], [-4.615, -0.889, 7.249], [-3.076, -0.001, 7.872], [-1.538, 2.664, 7.872], [-4.615, 2.663, 7.872], [-1.537, 2.662, 9.784], [-3.075, -0.003, 9.784], [-4.613, 2.662, 9.784], [-3.074, 1.773, 10.404], [-4.612, -0.891, 10.404], [-1.536, 4.438, 10.404], [-3.064, 1.763, 13.015], [-4.602, -0.902, 13.016], [-1.525, 4.428, 13.016], [-1.521, 2.644, 15.49], [-3.059, -0.02, 15.49], [-4.597, 2.644, 15.49], [-4.601, -0.906, 18.006], [-1.524, 4.423, 18.006], [-3.063, 1.759, 18.006], [-3.063, -0.018, 20.517], [-4.602, 2.647, 20.517], [-1.525, 2.647, 20.517]]}}, {"contact_face": "(0001)", "contact_strains_percent": [3.8, 3.8], "area_angstrom2": 57.4, "formula": "C63Cd42Si63", "electron_barrier_eV": 1.02, "hole_barrier_eV": 1.89, "interface_energy_J_per_m2": 1.76, "rough_electron_barrier_at_the_opposite_face_eV": 2.39, "k_mesh": [4, 4, 1], "largest_force_eV_per_angstrom": 0.082, "relaxation_settled": true, "thickest_mixed_layer_angstrom": 0.0, "contact_atoms": 42, "contact_atoms_over_3.6_angstrom_from_the_semiconductors": 28, "structure_from_the_learned_potential": {"lattice_angstrom": [[-1.538, 7.993, 0.0], [-6.153, -5.329, 0.0], [0.832, -1.132, 38.592]], "species": ["Cd", "Cd", "Cd", "Cd", "Cd", "Cd", "Cd", "Cd", "Cd", "Cd", "Cd", "Cd", "Cd", "Cd", "C", "C", "C", "C", "C", "C", "C", "Si", "Si", "Si", "Si", "Si", "Si", "Si", "C", "C", "C", "C", "C", "C", "C", "Si", "Si", "Si", "Si", "Si", "Si", "Si", "C", "C", "C", "C", "C", "C", "C", "Si", "Si", "Si", "Si", "Si", "Si", "Si", "C", "C", "C", "C", "C", "C", "C", "Si", "Si", "Si", "Si", "Si", "Si", "Si", "C", "C", "C", "C", "C", "C", "C", "Si", "Si", "Si", "Si", "Si", "Si", "Si", "C", "C", "C", "C", "C", "C", "C", "Si", "Si", "Si", "Si", "Si", "Si", "Si", "C", "C", "C", "C", "C", "C", "C", "Si", "Si", "Si", "Si", "Si", "Si", "Si", "C", "C", "C", "C", "C", "C", "C", "Si", "Si", "Si", "Si", "Si", "Si", "Si", "C", "C", "C", "C", "C", "C", "C", "Si", "Si", "Si", "Si", "Si", "Si", "Si", "Cd", "Cd", "Cd", "Cd", "Cd", "Cd", "Cd", "Cd", "Cd", "Cd", "Cd", "Cd", "Cd", "Cd", "Cd", "Cd", "Cd", "Cd", "Cd", "Cd", "Cd", "Cd", "Cd", "Cd", "Cd", "Cd", "Cd", "Cd"], "cartesian_positions_angstrom": [[-1.57, -0.901, -15.101], [-6.152, -3.571, -15.091], [-1.541, 4.426, -15.051], [-4.656, -0.887, -15.079], [-4.574, 4.422, -15.044], [-6.172, 1.814, -15.031], [-3.105, 1.731, -15.025], [-6.16, -1.786, -12.594], [-3.086, -1.794, -12.591], [-1.549, 6.22, -12.586], [-1.557, 0.879, -12.59], [-6.169, 3.552, -12.584], [-3.079, 3.542, -12.579], [-4.63, 0.875, -12.579], [-6.154, -1.777, -10.347], [-3.077, -1.777, -10.345], [-6.154, 3.551, -10.343], [-1.539, 0.886, -10.344], [-1.54, 6.215, -10.343], [-3.079, 3.551, -10.342], [-4.617, 0.886, -10.341], [-1.54, 4.439, -9.796], [-6.155, -3.554, -9.796], [-6.155, 1.775, -9.794], [-1.54, -0.89, -9.795], [-4.617, 4.44, -9.794], [-3.078, 1.774, -9.794], [-4.616, -0.89, -9.795], [-1.54, 4.441, -7.865], [-3.077, 1.775, -7.864], [-6.155, -3.553, -7.866], [-1.54, -0.888, -7.864], [-6.155, 1.776, -7.864], [-4.617, 4.439, -7.864], [-4.617, -0.89, -7.865], [-6.155, -0.001, -7.25], [-1.54, 2.665, -7.25], [-3.079, 5.329, -7.251], [-7.693, 2.664, -7.25], [-4.616, 2.663, -7.25], [-3.079, -0.002, -7.25], [-4.617, -2.666, -7.251], [-4.617, -2.665, -5.341], [-6.155, -0.0, -5.341], [-3.078, -0.001, -5.341], [-4.616, 2.665, -5.341], [-0.001, 0.0, -5.341], [-1.541, 2.664, -5.341], [-3.078, 5.328, -5.342], [-6.155, -3.552, -4.729], [-1.539, 4.44, -4.729], [-4.616, -0.888, -4.729], [-6.154, 1.776, -4.73], [-1.539, -0.889, -4.73], [-3.079, 1.775, -4.729], [-4.616, 4.441, -4.729], [-6.153, -3.553, -2.831], [-1.538, 4.441, -2.831], [-4.615, -0.888, -2.831], [-6.153, 1.776, -2.831], [-1.538, -0.888, -2.831], [-3.077, 1.776, -2.831], [-4.615, 4.441, -2.831], [-1.538, 0.888, -2.204], [-3.077, 3.553, -2.204], [-6.153, -1.776, -2.204], [-1.538, 6.217, -2.204], [-3.077, -1.776, -2.204], [-4.615, 0.888, -2.204], [-6.153, 3.553, -2.204], [-1.538, 0.888, -0.317], [-3.077, 3.553, -0.317], [-6.153, -1.776, -0.317], [-1.538, 6.217, -0.317], [-3.077, -1.776, -0.317], [-4.615, 0.888, -0.317], [-6.153, 3.553, -0.317], [-4.615, -2.664, 0.314], [-6.153, 0.0, 0.314], [-3.077, 0.0, 0.314], [-4.615, 2.664, 0.314], [0.0, 0.0, 0.314], [-1.538, 2.664, 0.314], [-3.077, 5.329, 0.314], [-4.615, -2.664, 2.206], [-6.153, 0.0, 2.206], [-3.077, 0.0, 2.206], [-4.615, 2.664, 2.206], [0.0, 0.0, 2.206], [-1.538, 2.664, 2.206], [-3.077, 5.329, 2.206], [-1.538, 0.888, 2.831], [-3.077, 3.553, 2.831], [-6.153, -1.776, 2.831], [-1.538, 6.217, 2.831], [-3.077, -1.776, 2.831], [-4.615, 0.888, 2.831], [-6.153, 3.553, 2.831], [-1.539, 0.889, 4.722], [-3.077, 3.554, 4.722], [-6.153, -1.776, 4.722], [-1.538, 6.218, 4.722], [-3.076, -1.776, 4.722], [-4.615, 0.889, 4.722], [-6.153, 3.554, 4.722], [-6.154, -3.552, 5.346], [-1.538, 4.442, 5.346], [-4.615, -0.888, 5.346], [-6.153, 1.778, 5.347], [-1.538, -0.887, 5.346], [-3.078, 1.777, 5.347], [-4.615, 4.441, 5.347], [-6.153, -3.553, 7.239], [-6.153, 1.777, 7.239], [-1.538, -0.887, 7.239], [-4.614, -0.887, 7.239], [-3.077, 1.777, 7.24], [-1.538, 4.443, 7.239], [-4.615, 4.442, 7.239], [-1.538, 2.666, 7.865], [-6.151, 0.001, 7.868], [-3.077, 5.331, 7.868], [-4.615, 2.666, 7.868], [-4.616, -2.663, 7.868], [-7.692, 2.664, 7.869], [-3.076, 0.001, 7.87], [-1.54, 2.665, 9.762], [-4.617, 2.669, 9.764], [-3.079, 5.333, 9.766], [-4.618, -2.664, 9.765], [-6.151, 0.003, 9.766], [-7.692, 2.663, 9.767], [-3.076, 0.003, 9.769], [-1.538, 4.444, 10.394], [-6.156, -3.553, 10.403], [-3.08, 1.783, 10.405], [-4.614, -0.889, 10.407], [-4.617, 4.444, 10.407], [-6.151, 1.779, 10.412], [-1.538, -0.885, 10.413], [-1.514, 4.42, 13.022], [-6.178, -3.607, 13.044], [-4.614, 4.43, 13.049], [-3.094, 1.768, 13.043], [-4.606, -0.96, 13.054], [-6.107, 1.739, 13.064], [-1.515, -0.898, 13.066], [-2.68, -1.874, 15.591], [-4.592, 3.039, 15.608], [-7.503, 1.96, 15.627], [-5.12, 0.109, 15.661], [-2.103, 1.175, 15.655], [-5.444, -2.942, 15.72], [-1.787, 4.212, 15.829], [-3.548, 4.488, 18.269], [-6.828, 0.31, 18.291], [-1.527, -0.474, 18.189], [-3.943, 1.448, 18.167], [-6.375, 3.342, 18.252], [-1.067, 2.592, 18.322], [-4.382, -1.593, 18.234], [-2.59, -1.822, 20.836], [-7.468, 1.929, 20.871], [-2.206, 1.22, 20.74], [-4.663, 3.054, 20.795], [-5.477, -2.986, 20.953], [-1.811, 4.228, 20.933], [-5.025, 0.007, 20.759]]}, "structure_relaxed_in_r2scan": {"lattice_angstrom": [[-1.538, 7.993, 0.0], [-6.153, -5.329, 0.0], [0.818, -1.024, 38.483]], "species": ["Cd", "Cd", "Cd", "Cd", "Cd", "Cd", "Cd", "Cd", "Cd", "Cd", "Cd", "Cd", "Cd", "Cd", "C", "C", "C", "C", "C", "C", "C", "Si", "Si", "Si", "Si", "Si", "Si", "Si", "C", "C", "C", "C", "C", "C", "C", "Si", "Si", "Si", "Si", "Si", "Si", "Si", "C", "C", "C", "C", "C", "C", "C", "Si", "Si", "Si", "Si", "Si", "Si", "Si", "C", "C", "C", "C", "C", "C", "C", "Si", "Si", "Si", "Si", "Si", "Si", "Si", "C", "C", "C", "C", "C", "C", "C", "Si", "Si", "Si", "Si", "Si", "Si", "Si", "C", "C", "C", "C", "C", "C", "C", "Si", "Si", "Si", "Si", "Si", "Si", "Si", "C", "C", "C", "C", "C", "C", "C", "Si", "Si", "Si", "Si", "Si", "Si", "Si", "C", "C", "C", "C", "C", "C", "C", "Si", "Si", "Si", "Si", "Si", "Si", "Si", "C", "C", "C", "C", "C", "C", "C", "Si", "Si", "Si", "Si", "Si", "Si", "Si", "Cd", "Cd", "Cd", "Cd", "Cd", "Cd", "Cd", "Cd", "Cd", "Cd", "Cd", "Cd", "Cd", "Cd", "Cd", "Cd", "Cd", "Cd", "Cd", "Cd", "Cd", "Cd", "Cd", "Cd", "Cd", "Cd", "Cd", "Cd"], "cartesian_positions_angstrom": [[-1.542, -0.894, -15.075], [-6.152, -3.568, -15.071], [-1.531, 4.407, -15.027], [-4.671, -0.867, -15.058], [-4.562, 4.462, -15.018], [-6.163, 1.835, -15.008], [-3.098, 1.727, -14.98], [-6.157, -1.779, -12.571], [-3.071, -1.773, -12.568], [-1.55, 6.217, -12.565], [-1.54, 0.881, -12.564], [-6.178, 3.563, -12.563], [-3.086, 3.536, -12.552], [-4.634, 0.874, -12.557], [-6.158, -1.779, -10.334], [-3.08, -1.776, -10.333], [-6.157, 3.554, -10.332], [-1.541, 0.886, -10.33], [-1.544, 6.214, -10.332], [-3.081, 3.55, -10.329], [-4.621, 0.888, -10.329], [-1.541, 4.439, -9.782], [-6.157, -3.553, -9.782], [-6.159, 1.776, -9.783], [-1.541, -0.889, -9.781], [-4.618, 4.44, -9.782], [-3.08, 1.774, -9.782], [-4.62, -0.89, -9.783], [-1.539, 4.44, -7.868], [-3.078, 1.775, -7.867], [-6.155, -3.553, -7.867], [-1.54, -0.889, -7.867], [-6.155, 1.776, -7.868], [-4.616, 4.442, -7.868], [-4.617, -0.889, -7.869], [-6.155, -0.001, -7.248], [-1.54, 2.664, -7.248], [-3.077, 5.328, -7.247], [-7.693, 2.664, -7.248], [-4.616, 2.665, -7.249], [-3.078, -0.001, -7.248], [-4.617, -2.665, -7.247], [-4.616, -2.665, -5.345], [-6.154, -0.0, -5.345], [-3.077, -0.0, -5.345], [-4.616, 2.664, -5.346], [-0.001, -0.001, -5.345], [-1.539, 2.663, -5.345], [-3.077, 5.328, -5.345], [-6.154, -3.553, -4.725], [-1.539, 4.44, -4.725], [-4.616, -0.888, -4.725], [-6.154, 1.776, -4.725], [-1.539, -0.889, -4.725], [-3.078, 1.776, -4.725], [-4.616, 4.441, -4.725], [-6.153, -3.553, -2.831], [-1.538, 4.441, -2.831], [-4.615, -0.888, -2.831], [-6.153, 1.776, -2.831], [-1.538, -0.888, -2.831], [-3.077, 1.776, -2.831], [-4.615, 4.441, -2.831], [-1.538, 0.888, -2.204], [-3.077, 3.553, -2.204], [-6.153, -1.776, -2.204], [-1.538, 6.217, -2.204], [-3.077, -1.776, -2.204], [-4.615, 0.888, -2.204], [-6.153, 3.553, -2.204], [-1.538, 0.888, -0.317], [-3.077, 3.553, -0.317], [-6.153, -1.776, -0.317], [-1.538, 6.217, -0.317], [-3.077, -1.776, -0.317], [-4.615, 0.888, -0.317], [-6.153, 3.553, -0.317], [-4.615, -2.664, 0.314], [-6.153, 0.0, 0.314], [-3.077, 0.0, 0.314], [-4.615, 2.664, 0.314], [0.0, 0.0, 0.314], [-1.538, 2.664, 0.314], [-3.077, 5.329, 0.314], [-4.615, -2.664, 2.206], [-6.153, 0.0, 2.206], [-3.077, 0.0, 2.206], [-4.615, 2.664, 2.206], [0.0, 0.0, 2.206], [-1.538, 2.664, 2.206], [-3.077, 5.329, 2.206], [-1.538, 0.888, 2.831], [-3.077, 3.553, 2.831], [-6.153, -1.776, 2.831], [-1.538, 6.217, 2.831], [-3.077, -1.776, 2.831], [-4.615, 0.888, 2.831], [-6.153, 3.553, 2.831], [-1.537, 0.887, 4.728], [-3.075, 3.551, 4.729], [-6.152, -1.777, 4.729], [-1.537, 6.216, 4.728], [-3.075, -1.777, 4.728], [-4.614, 0.887, 4.729], [-6.152, 3.552, 4.728], [-6.152, -3.554, 5.349], [-1.536, 4.439, 5.349], [-4.613, -0.89, 5.349], [-6.152, 1.775, 5.348], [-1.537, -0.889, 5.349], [-3.075, 1.774, 5.349], [-4.613, 4.44, 5.348], [-6.151, -3.557, 7.249], [-6.15, 1.773, 7.248], [-1.536, -0.891, 7.25], [-4.611, -0.892, 7.25], [-3.075, 1.772, 7.25], [-1.535, 4.438, 7.25], [-4.612, 4.439, 7.247], [-1.536, 2.66, 7.87], [-6.148, -0.004, 7.871], [-3.075, 5.326, 7.873], [-4.613, 2.662, 7.87], [-4.612, -2.67, 7.873], [-7.688, 2.659, 7.874], [-3.073, -0.005, 7.877], [-1.539, 2.656, 9.784], [-4.614, 2.661, 9.778], [-3.075, 5.326, 9.787], [-4.614, -2.675, 9.785], [-6.145, -0.007, 9.785], [-7.688, 2.654, 9.786], [-3.074, -0.008, 9.791], [-1.534, 4.435, 10.386], [-6.154, -3.564, 10.4], [-3.083, 1.772, 10.402], [-4.611, -0.902, 10.41], [-4.614, 4.432, 10.408], [-6.146, 1.769, 10.407], [-1.533, -0.892, 10.419], [-1.517, 4.464, 13.001], [-6.214, -3.613, 13.022], [-4.61, 4.475, 13.027], [-3.142, 1.818, 13.011], [-4.623, -0.985, 13.033], [-6.106, 1.761, 13.036], [-1.54, -0.859, 13.048], [-2.684, -1.867, 15.576], [-4.589, 3.011, 15.558], [-7.51, 1.974, 15.6], [-5.144, 0.105, 15.633], [-2.079, 1.176, 15.596], [-5.423, -2.923, 15.687], [-1.825, 4.198, 15.811], [-3.583, 4.468, 18.252], [-6.84, 0.327, 18.258], [-1.559, -0.485, 18.154], [-3.932, 1.457, 18.104], [-6.414, 3.34, 18.221], [-1.058, 2.611, 18.293], [-4.389, -1.581, 18.199], [-2.566, -1.823, 20.791], [-7.462, 1.946, 20.806], [-2.182, 1.224, 20.686], [-4.684, 3.009, 20.758], [-5.452, -2.95, 20.883], [-1.816, 4.24, 20.875], [-4.998, 0.006, 20.723]]}}], "run_times": ["structure search with the learned potential PET-MAD, 2 runs (72 to 168 atoms): 432 to 1,561 s each on 16 vCPUs (AMD EPYC).", "r²SCAN relaxation in our DFT code, 2 runs (72 to 168 atoms): 82 to 309 s each on 16 vCPUs (AMD EPYC, Intel Xeon).", "r²SCAN single point in our DFT code (72 atoms): 106 s on 16 vCPUs (AMD EPYC).", "r²SCAN single point in our DFT code (168 atoms): 166 s on 16 vCPUs (AMD EPYC)."]}